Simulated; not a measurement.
{"formula": "NaSmS2", "space_group": "R-3m", "property": "band gap", "method": {"name": "HSE06, without phonons or spin–orbit coupling", "program": "our DFT code", "known_error": "In our tests on six semiconductors with 4f electrons in the core, HSE06's gap was narrower than the measured one, mostly an edge of absorption, by 0.35 eV on average and by up to 0.6."}, "notes": ["Real 4f levels can lie within the gap, and absorb light below it.", "Coordinates of k are in the reciprocal axes of the conventional cell.", "The remaining notes are on the crystal's structure and ground state.", "Sm is calculated as trivalent, with its 4f electrons held in the core, so their moment and levels are left out. Its PAW file is pslibrary's, regenerated with an added f projector that was set by agreement with VASP."], "caution": "The crystal's structure or ground state is in some doubt; see the notes after the results.", "values": {"band_gap_eV": 3.11, "gap_type": "indirect", "valence_top_at": "Γ", "conduction_bottom_at": "zone-boundary point k = (0, 0.5, 1)", "least_direct_gap_eV": 3.85, "least_direct_gap_at": "zone-boundary point k = (0, 0.5, 1)"}, "structure": {"cell": {"a": 4.063, "c": 19.901}, "sites": [["Na", "3a", 0, 0, 0], ["Sm", "3b", 0, 0, 0.5], ["S", "6c", 0, 0, 0.2443]], "relaxed_in": "r²SCAN", "starting_structure": "a calculated one from the Materials Project"}, "ground_state": {"method": "r²SCAN", "program": "our DFT code", "energy_above_hull_meV_per_atom": 0, "band_gap_eV": 2.57, "magnetic_order_without_4f_moments": "none"}, "notes_on_the_results": {"notes": ["The remaining notes are on the crystal's structure and ground state.", "Learned potentials relaxed some other structures of this formula and put them higher, and DFT didn't calculate them, so one may still be lower."]}, "run_times": {"this_property": ["Our DFT code, HSE06 single point with band energies (4 atoms, 108 k-points, bands at 2 k-points): 19 s on 16 vCPUs (AMD EPYC)."]}}